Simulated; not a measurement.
{"formula": "Ba4InNbO8", "space_group": "Cmmm", "property": "surface energy and band edges", "of": {"face": "(0 1 0)", "termination": "O, with Ba2O at 0.17 Å beneath it as cut"}, "method": {"name": "r²SCAN on a slab, with HSE06 for the band edges that are marked so", "program": "dft", "known_error": "In our tests on ten faces, ionisation energies were on average 0.4 eV off in HSE06 and 0.8 in r²SCAN, and up to 1.1 and 1.7 too low (MgO), and seven faces' affinities 0.3 and 0.4 eV off on average, and up to 0.9 and 1.2; the surface energy is untested."}, "notes": ["The band edges are the crystal's own, and leave out the face's states in the gap.", "The cut breaks 11.5 Ba–O (2.57 to 2.71 Å) bonds per nm², for the two new faces together.", "The slab is bare and stoichiometric. A learned potential (PET-OMat) chose its cut and starting positions, from which r²SCAN relaxed it, with its middle held. A reconstruction may have been missed.", "The remaining notes are on the crystal's structure and ground state.", "In a wide-gap oxide of Ti, V, Nb, Ta, Mo or W, the gap in r²SCAN is typically 0 to 15% below the measured edge of absorption, by our tests."], "values": {"surface_energy_J_per_m2": 0.58, "ionisation_energy_eV": 3.92, "electron_affinity_eV": 0.29, "ionisation_energy_hse06_eV": 4.54, "electron_affinity_hse06_eV": -0.06, "filled_surface_states_above_valence_top_eV": 0.26, "tensile_surface_stress_averaged_over_directions_N_per_m": 1.4, "outer_atoms_move_out_from_slab_middle_A": {"O": -0.02}}, "structure": {"cell": {"a": 5.885, "b": 13.357, "c": 5.899}, "sites": [["Ba", "4i", 0, 0.3535, 0], ["Ba", "4j", 0, 0.1455, 0.5], ["In", "2a", 0, 0, 0], ["Nb", "2c", 0.5, 0, 0.5], ["O", "4i", 0, 0.161, 0], ["O", "4j", 0, 0.3482, 0.5], ["O", "8o", 0.261, 0, 0.2637]], "relaxed_in": "r²SCAN", "starting_structure": "a guess, made by putting other elements into another crystal's structure, and relaxing or resizing it with learned potentials", "slab": {"atoms": 42, "thickness_A": 20.0, "surface_cell": {"a": 5.89, "b": 5.9, "gamma": 90.0}}}, "ground_state": {"method": "r²SCAN", "program": "dft", "energy_above_hull_meV_per_atom": 0, "magnetic_order": "none"}, "run_times": {"this_property": ["The learned potential PET-OMat, first guess at the structure, which DFT may not use (14 atoms): 10 s on 4 vCPUs (AMD EPYC).", "The learned potential PET-OMat, screening and relaxations of candidate slabs, 3 runs (at most 128 atoms): from 95 s (1 face) to 7.8 min (14 faces) on 16 vCPUs, summing to 11 min.", "r²SCAN relaxation in a fixed cell, 6 runs (cell with vacuum): from 11 s (28 atoms, 9 k-points, 5 steps) to 66 s (84 atoms, 6 k-points, 10 steps) on 16 vCPUs (AMD EPYC), summing to 3.3 min.", "r²SCAN single point, 6 runs: from 12 s (14 atoms, 4×4×4 k-mesh) to 40 s (56 atoms, 3 k-points, cell with vacuum) on 4 vCPUs (AMD EPYC), summing to 2.4 min.", "r²SCAN single point, 6 runs (cell with vacuum): from 10 s (42 atoms, 4 k-points) to 48 s (84 atoms, 8 k-points) on 16 vCPUs (AMD EPYC), summing to 2.5 min.", "r²SCAN single point with band energies, 3 runs (cell with vacuum): from 33 s (42 atoms, 16 k-points, bands at 28 k-points) to 88 s (70 atoms, 9 k-points, bands at 20 k-points) on 16 vCPUs (AMD EPYC), summing to 3.5 min.", "r²SCAN single point with band energies (14 atoms, 36 k-points, bands at 1 k-point): 6 s on 4 vCPUs (AMD EPYC).", "HSE06 single point with band energies (14 atoms, 36 k-points, bands at 4 k-points): 14 s on 16 vCPUs (AMD EPYC).", "HSE06 single point, 3 runs (cell with vacuum): from 27 s (28 atoms, 9 k-points) to 51 s (56 atoms, 3 k-points) on 16 vCPUs (AMD EPYC), summing to 2.1 min.", "Together these used 6.3 vCPU-hours.", "These runs were for 3 cuts of its faces together."]}}